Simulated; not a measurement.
{"fragment": "AlI3", "formula": "AlI3", "covered_by": "Br*, 10 in the cell, or 7.3 a nm²", "face": "γ-TiAl(110)", "about": "Part of a network of reactions for the thermal atomic layer deposition of TiAl on itself. The slab was cut from the crystal at rev-vdW-DF2's lattice (a = 2.808, c = 4.064 Å), and is 8.4 Å thick, with its lowest 57% of atoms held and Al outermost. Its indices are those of the usual four-atom cell, whose a is √2 times that one. In rev-vdW-DF2 it had the lowest surface energy, by only 1 to 3%, of 8 endings of 5 low-index faces that aren't polar, each in its smallest cell, at chemical potentials midway between those of the film's equilibria with its two neighbouring solids. In rev-vdW-DF2's tests of this slab with Cl, CO and an adatom, a finer k-mesh than the energies' moved an energy of adsorption by up to 0.02 eV (1.3%), a wider cell (where the site was the same) by 0.02 eV (1.4%), and more held layers by 0.09 eV (6.0%), where the percentages are of those energies' mean size. The film is taken to be this form of the crystal, though it may grow in another, or be amorphous. The clean slab has no moment in rev-vdW-DF2, but r²SCAN+rVV10 has a magnetic state that is 5 meV an atom lower, which isn't used.", "method": "Plane-wave PAW DFT in our DFT code. rev-vdW-DF2 made the structures and vibrations, from starts that learned potentials proposed, and r²SCAN+rVV10, optB88-vdW and RPBE are single points on those structures. optB88-vdW is close kin to rev-vdW-DF2, so their agreement shows little. RPBE has no dispersion, so it binds large fragments too weakly, to the slab and to each other. A star marks what is adsorbed. Energies are electronic, with no zero-point energy unless they say so. PET-MAD ran with D3 dispersion. The slab is Al48Ti36, with its lowest 48 atoms held, in a cell of 1.37 nm² by 27.5 Å, with a dipole correction. Its k-mesh is 2×2 shifted for structures and 3×3 for energies, which are extrapolated from a Gaussian smearing of 0.2 eV. Each energy had a search for lower electronic states. rev-vdW-DF2's also tested for a magnet, and the other methods have spin only where it found one. In a bond or a structure the slab's atoms are marked (s) and the layer's (l), and z is from the slab's highest atom under the layer alone. Atoms count as bonded within 1.22 times the sum of their covalent radii plus 0.1 Å, and hollows of different stacking aren't told apart. Wavenumbers are with the slab held still, so by the reduced mass the stretch of a bond to one of its atoms is too low, by up to about half where that atom is much the lighter. The layer is held still too, so the stretch of a heavy atom's bond to one of its light atoms can be several times too low. The layer's copies are spectators, and whatever the equation names is added to them. Every structure has that same count, which stay whole on the slab but are arranged anew, and its energy is taken against the layer alone, as its own search arranged it, which needn't be the lowest way. What is added can squeeze the spectators into the rest of a small cell, which can cost more than on a wide face at this coverage. Only a metal atom that is added, bare or in a complex, may bond to spectators, and not if one of its ligands is their like. Any other bond to one counts as another species, and so as another step. Whether such a layer would form, or last at a process's temperature, isn't tested here.", "the_layer_alone_in_rev-vdW-DF2": {"copies_by_their_bonds": {"Br to 2 Al": 4, "Br to 1 Al": 3, "Br to 1 Al and 2 Ti": 2, "Br to 1 Al and 1 Ti": 1}, "it_rebuilds_the_face": "It moves atoms of the slab by up to about 1.3 Å."}, "known_errors": ["Against 9 binding energies of H, O and small molecules on Ru, Rh and Ir, derived from measurements, the mean absolute error was 0.33 eV (29% of the mean size) in rev-vdW-DF2, 0.49 (43%) in r²SCAN+rVV10, 0.33 (29%) in optB88-vdW and 0.29 (25%) in RPBE. In rev-vdW-DF2, all of them were too strong. RPBE's error is mostly that of NH₃ and two alkanes, which it binds too weakly or not at all. In rev-vdW-DF2, 7 differences between them of over 0.2 eV (0.61 on average) were 25% off, and 100% had the right sign. So rev-vdW-DF2 missed our pass mark (0.2 eV and 25%, with differences under 50% off and 85% right in sign). Trends between faces are barely tested. No measured case had a halogen, a precursor or a large ligand, or was on Mo or a compound.", "In all 26 whole reactions that were checked against tabulated enthalpies (of metal halides, carbonyls and RuO₄), all four methods put the way from the gaseous precursor to the film too far uphill, by a mean 1.6 to 1.9 eV a molecule (47% to 57% of the mean size). Their spread doesn't show this error, and how it's shared among the steps is unknown.", "That check is of clean faces. Among spectators only two values were checked, water's binding among O on Ru and CO's barrier to burning among O on Rh (with 0.44 of a layer, against the measured 0.5), and the mean absolute error was 0.18 eV (20% of the mean size) in rev-vdW-DF2, 0.33 (37%) in r²SCAN+rVV10, 0.18 (21%) in optB88-vdW and 0.27 (30%) in RPBE. These are too few for a pass.", "A lower arrangement may exist. A fragment that is no step's reactant has seldom had such a start.", "Of 161 random states and tops on covered faces, a search twice as long from another seed found one lower by over 0.1 eV for 29 (18%), by 1.12 eV at most, and only a higher one for 25. It found one for 1 of the 2 that had none.", "In 14 random cases with no spin in the narrower cells, VASP's r²SCAN+rVV10 gave the saddles' heights over their two ends within 0.008 eV of this program's on average (1.0% of their mean size), and 0.04 eV at worst."], "search": "The learned potential PET-MAD relaxed 112 starts, and then 96 changes to the lowest. The starts brought the free molecule down onto the layer or into a hole in it, or took its poses from the clean face, so a lower form may lie behind a barrier. Some were set aside, as one of the slab's atoms left its site (37 starts); a spectator rose out of contact with the slab (1 start). Another learned potential relaxed the lowest again. DFT relaxed 6 of the proposed structures.", "reaction": "AlI3(g) → AlI3*", "its_energy_eV": {"covered": {"rev-vdW-DF2": -1.28, "r²SCAN+rVV10": -1.33, "optB88-vdW": -1.41, "RPBE": -0.07, "range": "1.34 eV, 131% of their mean size (0.13 eV without RPBE)", "signs": "agree"}}, "in_rev-vdW-DF2": {"bonded": "I to 1 Al; Al to a spectator's Br", "bonds_to_the_slab_Å": {"I2–Al(s)": [2.81]}, "own_bonds_Å": {"Al1–I2": 2.68, "Al1–I3": 2.49, "Al1–I4": 2.5}, "bader_charge_e": 0.07, "bader_charges_e": {"Al1": 2.1, "I2": -0.69, "I3": -0.67, "I4": -0.68}, "work_function_eV": {"the_layer_alone": 5.24, "with_it": 5.37}, "wavenumbers_cm-1": "19 26 30 44 45 62 68 86 122 258 318 386", "to_the_nearest_spectators_Å": ["Al1–Br(l) 2.41", "I2–Br(l) 3.63", "I2–Br(l) 3.90"], "structure_Å": "Al1 0.00 0.00 3.80; I2 1.97 1.43 2.68; I3 -1.36 1.60 5.15; I4 1.08 -1.90 5.01; Al(s) 1.99 1.80 -0.10; Br(l) -1.42 -0.88 2.06; Br(l) 4.68 1.45 0.27; Br(l) -1.18 3.46 1.58"}, "notes": ["On the clean face it relaxed to AlI2* + I*."], "doubts": ["Some of these results are doubtful; see the notes after them."], "notes_on_the_results": {"doubts": ["AlI3*, with the layer, moves an atom of the slab by about 1.37 Å, so it doesn't simply lie on the face as that was cut.", "In rev-vdW-DF2 2 of 6 starts of AlI3* didn't stay as they were. The lowest of those moved an atom of the surface by 2.0 Å, 0.25 eV above the given state.", "On PET-MAD 12 of 112 starts of AlI3* broke up, so it may split where it reaches the slab, as most of those starts put it in a ready hole in the layer. Its state is only the lowest that stayed whole."]}, "run_times": ["a search for a fragment's layers with the learned potential PET-MAD (104 atoms): 5,865 s on 16 vCPUs (AMD EPYC).", "anneals by molecular dynamics, and relaxations with a learned potential, and not DFT (94 atoms): 144 s on one shared H100.", "relaxations with a learned potential, and not DFT, 2 runs (94 to 98 atoms): 2 to 3 s each on one shared H100.", "rev-vdW-DF2 relaxation of a slab in our DFT code, 11 runs (94 to 98 atoms): 99 to 258 s each on 16 vCPUs (AMD EPYC, Intel Xeon).", "rev-vdW-DF2 single point on a slab in our DFT code, with a search for lower electronic states, 5 runs (94 to 98 atoms): 22 to 1,411 s each on 16 vCPUs (AMD EPYC, Intel Xeon).", "a search for a fragment's poses with the learned potential PET-MAD (88 atoms): 600 s on 16 vCPUs (AMD EPYC).", "a search for a fragment's poses among spectators with the learned potential PET-MAD (98 atoms): 1,565 s on 16 vCPUs (Intel Xeon).", "r²SCAN+rVV10 single point on a slab in our DFT code, with a search for lower electronic states, 3 runs (94 to 98 atoms): 143 to 263 s each on 16 vCPUs (AMD EPYC, Intel Xeon).", "optB88-vdW single point on a slab in our DFT code, with a search for lower electronic states, 3 runs (94 to 98 atoms): 45 to 56 s each on 16 vCPUs (AMD EPYC).", "RPBE single point on a slab in our DFT code, with a search for lower electronic states, 3 runs (94 to 98 atoms): 42 to 67 s each on 16 vCPUs (AMD EPYC, Intel Xeon).", "rev-vdW-DF2 force constants of an adsorbate by finite differences in our DFT code (98 atoms): 1,016 s on 16 vCPUs (Intel Xeon).", "rev-vdW-DF2 relaxation with a molecule's height held in our DFT code, with the learned potential PET-MAD choosing the steps, 2 runs (98 atoms): 315 to 513 s each on 16 vCPUs (AMD EPYC, Intel Xeon)."]}